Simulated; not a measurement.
{"what": "The passage of one Ag atom through monolayer 1H-WSe₂ with one W vacancy.", "series": ["Metals through monolayer 1H-WSe₂ with one W vacancy (the metal changes)", "Ag through openings in monolayer 1H-WSe₂ (the opening changes)", "Ag through sheets with one metal vacancy (the sheet changes)"], "method": "Plane-wave PAW DFT in our DFT code, with a smooth cutoff about 450 eV, Gaussian smearing of 0.01 eV, a dipole correction and a search for lower electronic states at each minimum and top. Structures, and every value that names no other method, are from r²SCAN+rVV10 on Γ alone, at its own lattice constant. The values of HSE06+rVV10, rev-vdW-DF2, RPBE are single points at those structures, and not their own minima or saddles. HSE06's rVV10 has our DFT code's own fitted damping. RPBE has no dispersion. Each value under energies includes the change that r²SCAN+rVV10 gave on a Γ-centred 3×3 k-mesh. The periodic cell is neutral, with one guest, and the sheet free-standing, with no substrate, metal film or field. Energies are static, with no zero-point or thermal terms, and with collinear spin and no spin–orbit coupling.", "search": "The learned potential PET-MAD-S 1.6 proposed the structures: it dropped the atom on up to ten spots of each face (or of one, where they're alike) and put it at 16 random places in the sheet, all within 2.5 Å of the defect's middle. The minima and tops given here were then relaxed in r²SCAN+rVV10, with every atom free and the cell fixed, the tops by a climbing elastic band. The atom was also dropped into the widest channel in r²SCAN+rVV10 itself. The path is the lowest over all those hops, which may be joined through copies by symmetry. Hops that looked far lower than the highest weren't climbed. No path was tried on which the atom stays behind in place of one of the sheet's, so a lower route may exist. The landings and the path were chosen on the coarser k-mesh. In choosing the deepest minimum, one more within 0.15 eV of the lowest was also compared on the finer one.", "lab_check": "The barriers are unchecked, as we found no measured one for a metal's passage through a known opening. Against related measurements, mostly on supported sheets or bulk crystals, r²SCAN+rVV10 missed two of our marks. Taking a top under the free atom's energy plus 0.3 eV as passable, it gave 4 of 5 reported outcomes (3 of them inferred with DFT's help), but not the only one that was blocked, Au at bilayer silica. For K on graphene it gave a binding 46% (0.46 eV) stronger, and a height just over 7% lower, than those on graphite, against marks of 25% and 7%. It met our marks on 6 bond lengths in graphene's holes (1.2% off on average; 4 are EXAFS fits of N-doped carbon powders) and on adatoms' sites and magnetism (5 of 6 right, but not Co's site).", "known_errors": "The search can miss a lower path or minimum. A second one, with other random starts and twice the effort, moved 5 of 58 random cases' barriers by over 0.1 eV: one down by 0.4 eV (53%), and four up by 8 to 14%. Another learned potential led DFT to a barrier over 0.1 eV lower in 2 of 27 (by 4 to 5%), and to such a deeper minimum in 1 of 28 (by 7% of its binding). Cells about twice as large moved 10 barriers by 0.05 eV on average (1.5% of their mean, but 45% of the smallest), and their binding energies by up to 7%, though the cases that depend most on the k-mesh weren't among them. In 4 cases VASP, on the same structures, differed by up to 0.02 eV in the barrier (at most 8%) and up to 0.13 eV in the binding energy (29% of that one).", "definitions": "A minimum counts if the guest has pulled none of the sheet's atoms from its place and lies within 3.3 Å of the defect's axis, or else only where no other was found. A landing is the lowest such one that an atom dropped from that side relaxed into, which can lie within the sheet, or at which the proposed paths stopped at over 2.2 Å from the middle on that side, if the way from there has the same top. A barrier is the path's top over that landing, so it leaves out the energy to get away again afterwards. The binding energy is the free atom's and the empty sheet's, less that of the deepest minimum that counts, which needn't lie on the path. A height is over the sheet's middle plane, as that lies about the atom. The solid metal is fcc Ag.", "empty_sheet": {"cell": "W26Se54", "unstrained_lattice_constant_A": 3.299, "faces_are_alike": false, "widest_straight_channel_radius_to_the_nuclei_A": 1.87, "cell_moment_muB": {"r²SCAN+rVV10": 0.0, "HSE06+rVV10": 0.0, "rev-vdW-DF2": 0.0, "RPBE": 0.0}, "highest_filled_and_lowest_empty_level_from_the_upper_vacuum_eV": {"r²SCAN+rVV10": [-5.15, -4.73], "HSE06+rVV10": [-5.41, -4.64]}, "about": "This is the lowest form that was found from starts near the plain cut. One whose atoms have hopped to other sites could be lower.", "largest_move_as_the_opening_relaxed_A": 0.28}, "free_atom_moment_muB": {"r²SCAN+rVV10": 1.0, "HSE06+rVV10": 1.0, "rev-vdW-DF2": 1.0, "RPBE": 1.0}, "outcome": "In r²SCAN+rVV10 the opening holds the atom 2.6 eV more tightly than the perfect sheet does, so getting away costs more than passing.", "energies": {"barrier_from_above_eV": {"r²SCAN+rVV10": 0.04, "HSE06+rVV10": 0.06, "rev-vdW-DF2": 0.03, "RPBE": 0.03}, "barrier_from_below_eV": {"r²SCAN+rVV10": 0.04, "HSE06+rVV10": 0.06, "rev-vdW-DF2": 0.03, "RPBE": 0.03}, "binding_energy_eV": {"r²SCAN+rVV10": 3.34, "HSE06+rVV10": 3.45, "rev-vdW-DF2": 2.7, "RPBE": 1.76}, "top_over_the_free_atom_eV": {"r²SCAN+rVV10": -3.28, "HSE06+rVV10": -3.38, "rev-vdW-DF2": -2.72, "RPBE": -1.79}, "top_over_the_deepest_minimum_eV": {"r²SCAN+rVV10": 0.06, "HSE06+rVV10": 0.07, "rev-vdW-DF2": -0.02, "RPBE": -0.03}, "deepest_minimum_over_the_solid_metal_eV": {"r²SCAN+rVV10": -0.18}, "top_over_the_solid_metal_eV": {"r²SCAN+rVV10": -0.12}, "deepest_minimum_over_an_adatom_on_the_perfect_sheet_eV": {"r²SCAN+rVV10": -2.63, "HSE06+rVV10": -2.84, "rev-vdW-DF2": -2.11, "RPBE": -1.69}, "top_over_an_adatom_on_the_perfect_sheet_eV": {"r²SCAN+rVV10": -2.57, "HSE06+rVV10": -2.78, "rev-vdW-DF2": -2.14, "RPBE": -1.73}}, "agreement": {"barrier_from_above": "The 4 functionals span 0.03 eV, and agree on the sign.", "binding_energy": "The 4 functionals span 1.69 eV (51% of r²SCAN+rVV10's value), and agree on the sign.", "top_over_the_free_atom": "The 4 functionals span 1.59 eV (48% of r²SCAN+rVV10's value), and agree on the sign."}, "landing_from_above": {"height_A": 0.15, "nearest_neighbours_A": {"Se": [2.6, 2.67, 2.67, 2.67], "W": [3.15, 3.15]}, "guest_hirshfeld_moment_muB": 0.04, "guest_bader_charge_e": 0.33, "largest_move_of_a_sheet_atom_A": 0.5, "cell_moment_muB": {"r²SCAN+rVV10": 1.0, "HSE06+rVV10": 1.0, "rev-vdW-DF2": 1.0, "RPBE": 1.0}, "highest_filled_and_lowest_empty_level_from_the_upper_vacuum_eV": {"r²SCAN+rVV10": [-4.92, -4.59], "HSE06+rVV10": [-5.21, -4.47]}}, "landing_from_below": {"height_A": -0.14, "nearest_neighbours_A": {"Se": [2.6, 2.67, 2.68, 2.68], "W": [3.15, 3.15]}, "guest_hirshfeld_moment_muB": 0.04, "guest_bader_charge_e": 0.33, "largest_move_of_a_sheet_atom_A": 0.62, "cell_moment_muB": {"r²SCAN+rVV10": 1.0, "HSE06+rVV10": 1.0, "rev-vdW-DF2": 1.0, "RPBE": 1.0}, "highest_filled_and_lowest_empty_level_from_the_upper_vacuum_eV": {"r²SCAN+rVV10": [-4.94, -4.61], "HSE06+rVV10": [-5.23, -4.49]}}, "deepest_minimum": {"height_A": -0.0, "nearest_neighbours_A": {"Se": [2.58, 2.58, 2.58, 2.58], "W": [3.06, 3.06]}, "guest_hirshfeld_moment_muB": 0.25, "guest_bader_charge_e": 0.35, "largest_move_of_a_sheet_atom_A": 0.42, "cell_moment_muB": {"r²SCAN+rVV10": 3.0, "HSE06+rVV10": 3.0, "rev-vdW-DF2": 3.0, "RPBE": 3.0}, "highest_filled_and_lowest_empty_level_from_the_upper_vacuum_eV": {"r²SCAN+rVV10": [-4.93, -4.65], "HSE06+rVV10": [-5.18, -4.54]}}, "top_of_the_path": {"height_A": -0.15, "nearest_neighbours_A": {"Se": [2.65, 2.65, 2.65, 2.74, 2.74], "W": [3.2, 3.2]}, "guest_hirshfeld_moment_muB": 0.04, "guest_bader_charge_e": 0.34, "largest_move_of_a_sheet_atom_A": 0.54, "cell_moment_muB": {"r²SCAN+rVV10": 1.0, "HSE06+rVV10": 1.0, "rev-vdW-DF2": 1.0, "RPBE": 1.0}, "highest_filled_and_lowest_empty_level_from_the_upper_vacuum_eV": {"r²SCAN+rVV10": [-4.89, -4.66], "HSE06+rVV10": [-5.13, -4.58]}, "energy_of_bending_the_sheet_alone_eV": 0.41}, "path": {"about": "From above to below, in r²SCAN+rVV10, without the finer mesh. Energies count from the landing from above, and the images' include the smearing's entropy.", "steps": [{"minimum_eV": 0.0, "height_A": 0.15, "nearest_neighbours_A": {"Se": [2.6, 2.67, 2.67, 2.67], "W": [3.15, 3.15]}}, {"hop": "climbed", "top_eV": 0.05, "images_height_A": [0.15, -0.08, -0.15, -0.12, -0.14], "images_eV": [0.0, 0.0, 0.05, 0.01, 0.0], "images_cell_moment_muB": [1.0, 1.0, 1.0, 1.0, 1.0]}, {"minimum_eV": 0.0, "height_A": -0.14, "nearest_neighbours_A": {"Se": [2.6, 2.67, 2.68, 2.68], "W": [3.15, 3.15]}}], "crosses_this_far_from_the_axis_A": 0.3}, "structures": {"about": "Cartesian positions in Å, from r²SCAN+rVV10, of the guest and of 24 of the sheet's atoms about its way.", "cell": [[14.846, 8.572, 0.0], [-14.846, 8.572, 0.0], [0.0, 0.0, 17.0]], "empty": ["W 3.34 -0.06 0.00", "Se 4.99 -0.98 1.66", "Se 5.00 -0.96 -1.69", "Se -3.28 1.87 1.69", "Se -3.23 1.89 -1.60", "Se 1.62 -0.92 1.52", "Se 1.77 -1.02 -1.77", "W -1.61 2.90 0.11", "Se 0.00 2.09 1.87", "Se 0.00 1.78 -1.42", "Se -1.64 4.77 -1.61", "W 1.61 2.90 0.11", "Se 3.28 1.87 1.69", "Se 3.23 1.90 -1.60", "Se 1.67 4.84 1.73", "Se 1.64 4.77 -1.61", "W -1.73 -2.85 -0.11", "Se 0.00 -3.72 1.54", "Se 0.00 -3.79 -1.74", "W 1.73 -2.85 -0.12", "Se 3.31 -3.81 1.62", "W -3.34 -0.06 0.00", "Se -1.63 -0.92 1.52", "Se -1.76 -1.02 -1.76"], "landing_from_above": ["Ag 0.23 -0.13 0.16", "W 3.37 -0.09 0.03", "Se 5.06 -0.99 1.68", "Se 5.03 -0.98 -1.65", "Se -3.31 1.91 1.64", "Se -3.31 1.91 -1.68", "Se 1.94 -1.12 1.84", "Se 1.87 -1.08 -1.72", "W -1.69 2.94 -0.02", "Se -0.04 2.05 1.69", "Se -0.03 2.04 -1.70", "Se -1.67 4.83 -1.69", "W 1.58 2.93 0.00", "Se 3.25 1.88 1.64", "Se 3.25 1.86 -1.62", "Se 1.65 4.82 1.67", "Se 1.65 4.81 -1.67", "W -1.74 -2.84 0.00", "Se 0.00 -3.75 1.64", "Se 0.01 -3.74 -1.62", "W 1.77 -2.87 0.03", "Se 3.38 -3.89 1.68", "W -3.39 -0.01 -0.02", "Se -1.79 -0.99 1.69", "Se -1.79 -1.00 -1.70"], "landing_from_below": ["Ag 0.01 0.26 -0.15", "W 3.33 -0.09 0.00", "Se 4.99 -0.98 1.67", "Se 5.00 -0.98 -1.67", "Se -3.23 1.88 1.62", "Se -3.25 1.87 -1.64", "Se 1.75 -1.05 1.70", "Se 1.75 -1.06 -1.69", "W -1.61 2.97 -0.03", "Se 0.00 2.16 1.73", "Se 0.00 2.24 -1.84", "Se -1.68 4.87 -1.68", "W 1.60 2.97 -0.03", "Se 3.23 1.88 1.62", "Se 3.25 1.87 -1.64", "Se 1.67 4.85 1.65", "Se 1.68 4.87 -1.68", "W -1.70 -2.93 0.02", "Se 0.00 -3.82 1.68", "Se 0.00 -3.82 -1.64", "W 1.70 -2.93 0.02", "Se 3.35 -3.86 1.69", "W -3.33 -0.09 0.00", "Se -1.75 -1.05 1.70", "Se -1.75 -1.06 -1.69"], "deepest_minimum": ["Ag 0.32 0.19 0.00", "W 3.37 -0.09 0.00", "Se 5.01 -0.98 1.68", "Se 5.01 -0.98 -1.68", "Se -3.30 1.90 1.65", "Se -3.30 1.90 -1.65", "Se 1.79 -1.08 1.70", "Se 1.79 -1.08 -1.70", "W -1.70 2.99 0.00", "Se -0.04 2.09 1.70", "Se -0.04 2.09 -1.70", "Se -1.67 4.85 -1.69", "W 1.61 2.97 0.00", "Se 3.25 1.88 1.63", "Se 3.25 1.88 -1.63", "Se 1.65 4.83 1.68", "Se 1.65 4.83 -1.68", "W -1.70 -2.89 0.00", "Se 0.00 -3.81 1.65", "Se -0.01 -3.81 -1.65", "W 1.74 -2.97 0.00", "Se 3.36 -3.87 1.69", "W -3.35 -0.03 0.00", "Se -1.72 -0.99 1.68", "Se -1.72 -0.99 -1.68"], "top_of_the_path": ["Ag 0.17 0.09 -0.16", "W 3.36 -0.10 -0.04", "Se 5.01 -0.97 1.65", "Se 5.04 -0.99 -1.69", "Se -3.27 1.90 1.66", "Se -3.27 1.88 -1.63", "Se 1.81 -1.06 1.70", "Se 1.88 -1.10 -1.79", "W -1.65 2.95 0.00", "Se -0.01 2.10 1.70", "Se -0.01 2.17 -1.79", "Se -1.67 4.84 -1.67", "W 1.60 2.96 -0.04", "Se 3.24 1.87 1.59", "Se 3.26 1.88 -1.66", "Se 1.66 4.82 1.65", "Se 1.67 4.86 -1.69", "W -1.73 -2.88 0.04", "Se 0.01 -3.78 1.66", "Se -0.01 -3.78 -1.63", "W 1.73 -2.90 0.00", "Se 3.36 -3.86 1.67", "W -3.36 -0.06 0.04", "Se -1.79 -1.03 1.73", "Se -1.74 -1.01 -1.64"]}, "run_times": ["relaxation with r²SCAN+rVV10 in our DFT code (3 atoms): 8 s on 8 vCPUs (AMD EPYC).", "starting structures, relaxed by the learned potential PET-MAD-S 1.6 (80 atoms): 45 s on 4 vCPUs (AMD EPYC).", "r²SCAN+rVV10 relaxations in our DFT code, with searches for lower electronic states, 27 runs (80 to 81 atoms): 159 to 1,409 s each on 16 vCPUs (AMD EPYC, Intel Xeon 6975P-C).", "a search for resting places and paths, by the learned potential PET-MAD-S 1.6 (81 atoms): 156 s on 8 vCPUs (Intel Xeon).", "r²SCAN+rVV10 climbing elastic band in our DFT code, with a search for lower electronic states at its top (81 atoms): 1,669 s on 16 vCPUs (AMD EPYC).", "single points in our DFT code, with searches for lower electronic states, by r²SCAN+rVV10, rev-vdW-DF2, RPBE, 6 runs (1 to 81 atoms): 30 to 2,576 s each on 16 vCPUs (AMD EPYC, Intel Xeon 6975P-C).", "HSE06+rVV10 single point in our DFT code, started from r²SCAN+rVV10's, with searches for lower electronic states, 4 runs (80 to 81 atoms): 51 to 100 s each on one H200.", "HSE06+rVV10 single point in our DFT code, started from r²SCAN+rVV10's, with searches for lower electronic states, 2 runs (1 to 81 atoms): 14 to 80 s each on one H100.", "single points in our DFT code, with searches for lower electronic states, by r²SCAN+rVV10 (80 atoms): 206 s on 16 vCPUs (AMD EPYC).", "r²SCAN+rVV10 relaxation of the solid metal in our DFT code (1 atoms): 7 s on 8 vCPUs (AMD EPYC)."]}